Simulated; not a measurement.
{"series": "Core levels after adsorption of TaCl5 on fluorinated crystalline oxides", "what_changes": "the oxide", "about": "These values are gathered from the members' own records, and the series may have further members that aren't given here. A pair of members is compared in the methods that have both. The methods disagree on it if two put it in opposite orders, each by more than any stated margin, and it's otherwise too close to tell if one is within that margin. Signs are counted likewise. A percentage is null where the mean size is within the margin. Agreement between methods doesn't show that they're right.", "quantities": [{"quantity": "Ta 4f7/2 binding energy from the clean face's vacuum level, in eV", "methods_and_checks": ["Plane-wave PAW DFT in VASP 6.6.1, as the difference of total energies with and without a core hole, corrected on a surface for the hole's periodic images. Each functional takes the same structure, which r²SCAN+rVV10 in our DFT code relaxed, mostly from a learned potential's proposal. Each element's binding energies are tied to one measured line, so the functionals' agreement on their size shows little, and it's their changes between members that test them. The runs have a frozen core, and on our test molecules r²SCAN's 2p shifts of Al, Si, P and S were on average 6 to 7% larger than all-electron PySCF's, by up to 0.6 eV, and some metals' were off by as large a share or more. A small shift whose initial- and final-state parts nearly cancel can be off by a larger one. A member with unlike atoms of an element gives the sort that its note names. Unless the quantity names an element, that atom can be of another element from one member to the next, as the one that binds comes first. Outside metals each face has its own zero, its vacuum level, so a change of binding energy between faces includes that of their potentials, and spectra wouldn't show it as it stands. Members can differ in their site and coverage, and their own records have the known errors."], "members": [{"member": "α-cristobalite SiO₂(101) with 4.9 F per nm²", "note": "4f7/2 of Ta in TaCl5, bonded to 5 Cl, and to F of the surface; its sort is unchecked against measurements", "r²SCAN": 33.32, "HSE06": 33.33, "PBEsol": 32.67}, {"member": "fluorinated monoclinic HfO₂(-111), with 18.3 F per nm²", "note": "4f7/2 of Ta in TaCl5, bonded to 5 Cl, and to F of the surface; its own record has a doubt; its sort is unchecked against measurements", "r²SCAN": 34.35, "HSE06": 34.42, "PBEsol": 33.64}], "agreement": {"margin": 0.1, "all methods": {"on_each_member's_sign": {"agree": 2, "disagree": 0}, "on_each_pair's_order": {"agree": 1, "disagree": 0}}, "HSE06 against r²SCAN": {"on_each_member's_sign": {"agree": 2, "disagree": 0}, "on_each_pair's_order": {"agree": 1, "disagree": 0}, "mean_difference": 0.04, "mean_absolute_difference_as_percent_of_the_mean_size": 0.1, "mean_absolute_difference_in_changes_between_members_as_percent_of_their_mean_size": 5.8}, "PBEsol against r²SCAN": {"on_each_member's_sign": {"agree": 2, "disagree": 0}, "on_each_pair's_order": {"agree": 1, "disagree": 0}, "mean_difference": -0.68, "mean_absolute_difference_as_percent_of_the_mean_size": 2.0, "mean_absolute_difference_in_changes_between_members_as_percent_of_their_mean_size": 5.8}}}, {"quantity": "shift from free TaCl5's Ta bonded to 5 Cl, in eV", "methods_and_checks": ["Plane-wave PAW DFT in VASP 6.6.1, as the difference of total energies with and without a core hole, corrected on a surface for the hole's periodic images. Each functional takes the same structure, which r²SCAN+rVV10 in our DFT code relaxed, mostly from a learned potential's proposal. Each element's binding energies are tied to one measured line, so the functionals' agreement on their size shows little, and it's their changes between members that test them. The runs have a frozen core, and on our test molecules r²SCAN's 2p shifts of Al, Si, P and S were on average 6 to 7% larger than all-electron PySCF's, by up to 0.6 eV, and some metals' were off by as large a share or more. A small shift whose initial- and final-state parts nearly cancel can be off by a larger one. A member with unlike atoms of an element gives the sort that its note names. Unless the quantity names an element, that atom can be of another element from one member to the next, as the one that binds comes first. Outside metals each face has its own zero, its vacuum level, so a change of binding energy between faces includes that of their potentials, and spectra wouldn't show it as it stands. Members can differ in their site and coverage, and their own records have the known errors."], "members": [{"member": "α-cristobalite SiO₂(101) with 4.9 F per nm²", "note": "4f7/2 of Ta in TaCl5, bonded to 5 Cl, and to F of the surface; counted from free TaCl5's Ta bonded to 5 Cl; its sort is unchecked against measurements", "r²SCAN": -0.53, "HSE06": -0.51, "PBEsol": -0.58}, {"member": "fluorinated monoclinic HfO₂(-111), with 18.3 F per nm²", "note": "4f7/2 of Ta in TaCl5, bonded to 5 Cl, and to F of the surface; counted from free TaCl5's Ta bonded to 5 Cl; its own record has a doubt; its sort is unchecked against measurements", "r²SCAN": 0.5, "HSE06": 0.57, "PBEsol": 0.39}], "agreement": {"margin": 0.1, "all methods": {"on_each_member's_sign": {"agree": 2, "disagree": 0}, "on_each_pair's_order": {"agree": 1, "disagree": 0}}, "HSE06 against r²SCAN": {"on_each_member's_sign": {"agree": 2, "disagree": 0}, "on_each_pair's_order": {"agree": 1, "disagree": 0}, "mean_difference": 0.045, "mean_absolute_difference_as_percent_of_the_mean_size": 8.7, "mean_absolute_difference_in_changes_between_members_as_percent_of_their_mean_size": 4.9}, "PBEsol against r²SCAN": {"on_each_member's_sign": {"agree": 2, "disagree": 0}, "on_each_pair's_order": {"agree": 1, "disagree": 0}, "mean_difference": -0.08, "mean_absolute_difference_as_percent_of_the_mean_size": 15.5, "mean_absolute_difference_in_changes_between_members_as_percent_of_their_mean_size": 5.8}}}, {"quantity": "Cl 2p3/2 binding energy from the clean face's vacuum level, in eV", "methods_and_checks": ["Plane-wave PAW DFT in VASP 6.6.1, as the difference of total energies with and without a core hole, corrected on a surface for the hole's periodic images. Each functional takes the same structure, which r²SCAN+rVV10 in our DFT code relaxed, mostly from a learned potential's proposal. Each element's binding energies are tied to one measured line, so the functionals' agreement on their size shows little, and it's their changes between members that test them. The runs have a frozen core, and on our test molecules r²SCAN's 2p shifts of Al, Si, P and S were on average 6 to 7% larger than all-electron PySCF's, by up to 0.6 eV, and some metals' were off by as large a share or more. A small shift whose initial- and final-state parts nearly cancel can be off by a larger one. A member with unlike atoms of an element gives the sort that its note names. Unless the quantity names an element, that atom can be of another element from one member to the next, as the one that binds comes first. Outside metals each face has its own zero, its vacuum level, so a change of binding energy between faces includes that of their potentials, and spectra wouldn't show it as it stands. Members can differ in their site and coverage, and their own records have the known errors."], "members": [{"member": "α-cristobalite SiO₂(101) with 4.9 F per nm²", "note": "2p3/2 of Cl in TaCl5, bonded to Ta; the mean of 4 at 205.07 and 1 at 206.10 in r²SCAN; its sort is unchecked against measurements", "r²SCAN": 205.27, "HSE06": 205.3, "PBEsol": 205.23}, {"member": "fluorinated monoclinic HfO₂(-111), with 18.3 F per nm²", "note": "2p3/2 of Cl in TaCl5, bonded to Ta, and to Hf of the surface; its own record has a doubt; its sort is unchecked against measurements", "r²SCAN": 206.15, "HSE06": 206.26, "PBEsol": 206.07}], "agreement": {"margin": 0.1, "all methods": {"on_each_member's_sign": {"agree": 2, "disagree": 0}, "on_each_pair's_order": {"agree": 1, "disagree": 0}}, "HSE06 against r²SCAN": {"on_each_member's_sign": {"agree": 2, "disagree": 0}, "on_each_pair's_order": {"agree": 1, "disagree": 0}, "mean_difference": 0.07, "mean_absolute_difference_as_percent_of_the_mean_size": 0.0, "mean_absolute_difference_in_changes_between_members_as_percent_of_their_mean_size": 9.1}, "PBEsol against r²SCAN": {"on_each_member's_sign": {"agree": 2, "disagree": 0}, "on_each_pair's_order": {"agree": 1, "disagree": 0}, "mean_difference": -0.06, "mean_absolute_difference_as_percent_of_the_mean_size": 0.0, "mean_absolute_difference_in_changes_between_members_as_percent_of_their_mean_size": 4.5}}}, {"quantity": "shift from free TaCl5's Cl bonded to Ta, in eV", "methods_and_checks": ["Plane-wave PAW DFT in VASP 6.6.1, as the difference of total energies with and without a core hole, corrected on a surface for the hole's periodic images. Each functional takes the same structure, which r²SCAN+rVV10 in our DFT code relaxed, mostly from a learned potential's proposal. Each element's binding energies are tied to one measured line, so the functionals' agreement on their size shows little, and it's their changes between members that test them. The runs have a frozen core, and on our test molecules r²SCAN's 2p shifts of Al, Si, P and S were on average 6 to 7% larger than all-electron PySCF's, by up to 0.6 eV, and some metals' were off by as large a share or more. A small shift whose initial- and final-state parts nearly cancel can be off by a larger one. A member with unlike atoms of an element gives the sort that its note names. Unless the quantity names an element, that atom can be of another element from one member to the next, as the one that binds comes first. Outside metals each face has its own zero, its vacuum level, so a change of binding energy between faces includes that of their potentials, and spectra wouldn't show it as it stands. Members can differ in their site and coverage, and their own records have the known errors."], "members": [{"member": "α-cristobalite SiO₂(101) with 4.9 F per nm²", "note": "2p3/2 of Cl in TaCl5, bonded to Ta; the mean of 4 at -0.90 and 1 at 0.13 in r²SCAN; counted from free TaCl5's Cl bonded to Ta (the mean of 5 such atoms, at 205.97 eV in r²SCAN, which lie from 205.54 to 206.26); its sort is unchecked against measurements", "r²SCAN": -0.69, "HSE06": -0.7, "PBEsol": -0.74}, {"member": "fluorinated monoclinic HfO₂(-111), with 18.3 F per nm²", "note": "2p3/2 of Cl in TaCl5, bonded to Ta, and to Hf of the surface; counted from free TaCl5's Cl bonded to Ta (the mean of 5 such atoms, at 205.97 eV in r²SCAN, which lie from 205.54 to 206.26); its own record has a doubt; its sort is unchecked against measurements", "r²SCAN": 0.19, "HSE06": 0.26, "PBEsol": 0.11}], "agreement": {"margin": 0.1, "all methods": {"on_each_member's_sign": {"agree": 2, "disagree": 0}, "on_each_pair's_order": {"agree": 1, "disagree": 0}}, "HSE06 against r²SCAN": {"on_each_member's_sign": {"agree": 2, "disagree": 0}, "on_each_pair's_order": {"agree": 1, "disagree": 0}, "mean_difference": 0.03, "mean_absolute_difference_as_percent_of_the_mean_size": 9.1, "mean_absolute_difference_in_changes_between_members_as_percent_of_their_mean_size": 9.1}, "PBEsol against r²SCAN": {"on_each_member's_sign": {"agree": 2, "disagree": 0}, "on_each_pair's_order": {"agree": 1, "disagree": 0}, "mean_difference": -0.065, "mean_absolute_difference_as_percent_of_the_mean_size": 14.8, "mean_absolute_difference_in_changes_between_members_as_percent_of_their_mean_size": 3.4}}}]}